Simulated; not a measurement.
{"formula": "Rb2Y2NpO6", "space_group": "C2/m", "property": "relaxed structure and formation energy", "method": {"name": "r²SCAN+U (U = 1 eV on Np)", "program": "dft", "known_error": "On 18 oxides and halides of Np and Pu in our tests, each left out of the fit of its elements' energies, it missed measured formation enthalpies by 0.04 eV per atom on average, but, partly against estimated enthalpies, it put some halides 0.05 to 0.27 too low."}, "notes": ["A learned potential took the relaxation's first steps, and DFT finished it. No distortion of lower symmetry was looked for, except any that an order of spins or orbitals brings, so the crystal may be unstable against one.", "The values with spin–orbit coupling rest on a further run, with no atom moved and the spins started along c. All the others leave it out.", "The hull is built from a list of measured and predicted phases of these elements, in the same method. Most of those were relaxed by a learned potential and then loosely by DFT, which in a few left the potential's cell as it was.", "The energies of the metals with a U, and of O₂, F₂ and Cl₂, each have a shift that is fitted to measured formation enthalpies.", "A label such as O1 counts that element's sites, in the structure's order.", "The formation energy is relative to bcc Rb, hcp Y (ferromagnetic in r²SCAN, unlike the real metal; the moments lower that metal by about 40 meV per Y atom), Np's fitted energy and O₂'s fitted energy.", "Our list of phases has no other structure of this formula, so none was compared.", "The moments on neptunium are the spins alone, without the orbital moment, which opposes the spin and is usually as large or larger. The real moments on neptunium, and their order, may be quite different, or they may vanish.", "Neptunium has no stable isotope, so this crystal is radioactive.", "Its gap is called direct or indirect in the zone of the magnetic cell, which is twice as large as the crystal's primitive cell and folds its bands.", "The formation energy isn't corrected for spin–orbit coupling.", "In our tests on NpO₂ and PuO₂, the gap in r²SCAN+U was 0.9 to 1.4 eV too narrow (against the measured gaps in McCleskey et al., J. Appl. Phys. 113, 013515, 2013).", "With spin–orbit coupling a gap in r²SCAN+U is usually too narrow, so it needn't be nearer the real one than the gap without.", "r²SCAN+U can choose the wrong magnetic order, or give one to a crystal that really has none."], "caution": "Some of these results are doubtful; see the notes after them.", "values": {"formation_energy_eV_per_atom": -3.173, "energy_above_hull_meV_per_atom": 30, "band_gap_eV": 2.39, "gap_is_direct": true, "least_direct_gap_eV": 2.39, "density_g_per_cm3": 5.43, "volume_Å3_per_atom": 18.96, "magnetic_order": "antiferromagnetic", "kind_of_order_is_decided_in_this_method": false, "net_moment_μB_per_formula_unit": 0.0, "band_gap_with_spin_orbit_eV": 2.22, "dimensions_of_bonding": 3, "is_polar": false, "nearest_neighbours_Å": {"Np–O": 2.24, "Y–O": 2.27, "Rb–O": 2.97}, "neighbours": {"Rb": "6 O (2 at 2.97, 2 at 2.98 and 2 at 2.99 Å)", "Y": "6 O (2 at 2.27, 2 at 2.30 and 2 at 2.32 Å) [YO₆ octahedron, angles 80 to 101°]", "Np": "6 O (2 at 2.24 and 4 at 2.28 Å) [NpO₆ octahedron, angles 80 to 100°]", "O1": "1 Np at 2.24 Å, 2 Y at 2.30 Å and 2 Rb at 2.98 Å", "O2": "2 Y at 2.27 and 2.32 Å, 1 Np at 2.28 Å and 2 Rb at 2.97 and 2.99 Å"}, "shortest_distances_of_other_pairs_Å": {"Rb–Rb": 3.46, "Y–Y": 3.46, "Y–Np": 3.48, "Rb–Y": 3.86, "Rb–Np": 3.89}, "lowest_mixture_of_other_formulas": [{"formula": "RbYO2", "space_group": "P6_3/mmc", "share_of_atoms": 0.727, "formation_energy_eV_per_atom": -3.031, "structure_is_by_analogy": true}, {"formula": "NpO2", "space_group": "Fm-3m", "share_of_atoms": 0.273, "formation_energy_eV_per_atom": -3.662, "structure_is_from": "the Materials Project"}], "energy_above_that_mixture_meV_per_atom": 30}, "structure": {"cell": {"a": 6.04, "b": 10.444, "c": 6.929, "beta": 107.35}, "sites": [["Rb", "4g", 0, 0.1694, 0], ["Y", "4h", 0, 0.3344, 0.5], ["Np", "2c", 0, 0, 0.5], ["O", "4i", 0.2675, 0, 0.3354], ["O", "8j", 0.2181, 0.1679, 0.6652]], "relaxed_in": "r²SCAN+U (U = 1 eV on Np)", "before_relaxation": {"source": "a calculated one from the Alexandria database", "space_group": "C2/m", "cell": {"a": 6.056, "b": 10.494, "c": 6.992, "beta": 106.94}, "sites": [["Rb", "4g", 0, 0.1685, 0], ["Y", "4h", 0, 0.3338, 0.5], ["Np", "2c", 0, 0, 0.5], ["O", "4i", 0.2635, 0, 0.3367], ["O", "8j", 0.2158, 0.1664, 0.6654]]}}, "notes_on_the_results": {"notes": ["The lowest orders that were compared lie within 1 meV per magnetic atom of each other, so in this method the crystal would order only below about 10 K, if at all, unless other pairs of spins couple more strongly.", "Through its 6 O, Y shares edges with 3 Y and 3 Np. Through its 6 O, Np shares edges with 6 Y. That count leaves out Rb.", "The magnetic order is undecided, since the lowest states are too close to rank with confidence.", "The gap depends on the order: in r²SCAN+U and on the same k-points, another state, with a net moment of 3.0 μB per formula unit, has a gap that is 0.11 eV narrower.", "Occupations of the f shells' natural orbitals, out of 1 for each spin, with U = 1 eV on Np: Np, majority 1.00 × 2, 0.99, 0.16, 0.13, 0.12, 0.00 and minority 0.13, 0.10, 0.09, 0.04, 0.03 × 2, 0.00. These 5f orbitals are found without spin–orbit coupling, which would mix them, so the real states are combinations of them.", "The electrons with a U may settle in several states, and this is the lowest that a search found in this cell."]}, "run_times": {"relaxation_and_ground_state": ["The learned potential PET-OMat, first guess at the structure, which DFT may not use (11 atoms): 12 s on 4 vCPUs (Intel Xeon).", "r²SCAN+U single point, 13 runs: from 7 s (11 atoms, 30 k-points, light settings) to 19 s (22 atoms, 16 k-points, spin-polarised, light settings) on 4 vCPUs (AMD EPYC), summing to 2.7 min.", "r²SCAN+U single point, 4 runs (spin-polarised): from 15 s (22 atoms, 18 k-points, light settings) to 53 s (22 atoms, 90 k-points) on 16 vCPUs (Intel Xeon), summing to 1.7 min.", "r²SCAN+U search for the lowest filling of the orbitals, 2 runs (spin-polarised, light settings): 10 s (11 atoms, 18 k-points) and 15 s (22 atoms, 8 k-points) on 4 vCPUs (AMD EPYC).", "r²SCAN+U relaxation (11 atoms, 48 k-points, spin-polarised, 8 steps): 67 s on 16 vCPUs (Intel Xeon).", "r²SCAN+U single point with band energies, 3 runs (22 atoms, spin-polarised): from 37 s (20 k-points, bands at 11 k-points) to 75 s (90 k-points, bands at 81 k-points) on 16 vCPUs (Intel Xeon), summing to 3.0 min.", "r²SCAN+U+SOC single point with band energies, 2 runs (22 atoms, 20 k-points): 3.0 min (bands at 11 k-points) and 18 min (with a search for the band edges over many further k-points) on 16 vCPUs (Intel Xeon).", "Together these used 7.3 vCPU-hours."]}}